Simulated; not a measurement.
{"formula": "RuAs2", "space_group": "Pnnm", "property": "surface energy and band edges", "of": {"face": "(1 0 1)", "termination": "As, with Ru at 0.45 Å beneath it as cut"}, "method": {"name": "r²SCAN on a slab, with HSE06 for the band edges that are marked so", "program": "dft", "known_error": "In our tests on ten faces, ionisation energies were on average 0.4 eV off in HSE06 and 0.8 in r²SCAN, and up to 1.1 and 1.7 too low (MgO), and seven faces' affinities 0.3 and 0.4 eV off on average, and up to 0.9 and 1.2; the surface energy is untested."}, "notes": ["The band edges given are the crystal's own.", "The surface stress is rough: in our test on one face of a metal, it went from 0.8 to 1.9 N/m with the mesh and the thickness.", "The cut breaks 10.4 Ru–As (2.48 Å) bonds per nm², besides 5.2 Ru–Ru (3.00 Å) contacts, for the two new faces together.", "The slab is bare and stoichiometric. A learned potential (PET-OMat) chose its cut and starting positions, from which r²SCAN relaxed it, with its middle held. A reconstruction may have been missed."], "caution": "Some of these results are doubtful; see the notes after them.", "structure": {"cell": {"a": 5.435, "b": 6.202, "c": 3.001}, "sites": [["Ru", "2a", 0, 0, 0], ["As", "4g", 0.1708, 0.3668, 0]], "relaxed_in": "r²SCAN", "starting_structure": "a measured one from the Crystallography Open Database", "slab": {"atoms": 42, "thickness_A": 18.4, "surface_cell": {"a": 6.21, "b": 6.2, "gamma": 90.0}}}, "values": {"surface_energy_J_per_m2": 1.39, "ionisation_energy_eV": 4.99, "electron_affinity_eV": 4.41, "ionisation_energy_hse06_eV": 5.09, "electron_affinity_hse06_eV": 4.13, "work_function_eV": 4.85, "gap_at_face_eV": 0.0, "tensile_surface_stress_averaged_over_directions_N_per_m": 0.4, "outer_atoms_move_out_from_slab_middle_A": {"As": -0.1}}, "ground_state": {"method": "r²SCAN", "program": "dft", "energy_above_hull_meV_per_atom": 0, "magnetic_order": "none"}, "notes_on_the_results": {"notes": ["The face has states of its own at the Fermi level. Moments or a larger reconstruction could open a gap and lower the energy.", "The band edges in HSE06 rest on its gap for the crystal, of 0.95 eV. In our tests on eight semiconductors of Ru or Ir, HSE06's gaps were 0.3 eV wider than measured on average, and r²SCAN's were the nearer in six.", "HSE06 was run on a mesh that is coarse for a slab with no gap, so its band edges are less sure.", "The remaining notes are on the crystal's structure and ground state.", "At its size, the gap in r²SCAN is typically 20 to 40% too narrow, by our tests, and can be under half the real one."]}, "run_times": {"this_property": ["The learned potential PET-OMat, first guess at the structure, which DFT may not use (6 atoms): 10 s on 4 vCPUs (Intel Xeon).", "The learned potential PET-OMat, screening and relaxations of candidate slabs, 3 runs (at most 128 atoms): from 25 s (1 face) to 3.0 min (14 faces) on 16 vCPUs (AMD EPYC), summing to 4.2 min.", "r²SCAN relaxation in a fixed cell, 8 runs (cell with vacuum): from 26 s (30 atoms, 16 k-points, 5 steps) to 48 s (42 atoms, 36 k-points, 3 steps) on 16 vCPUs (AMD EPYC), summing to 4.6 min.", "r²SCAN single point, 7 runs: from 15 s (6 atoms, 2,025 k-points) to 99 s (36 atoms, 126 k-points, cell with vacuum) on 16 vCPUs (AMD EPYC), summing to 5.7 min.", "r²SCAN single point, 5 runs: from 12 s (6 atoms, 360 k-points) to 63 s (18 atoms, 60 k-points, cell with vacuum) on 4 vCPUs (AMD EPYC), summing to 3.0 min.", "HSE06 single point with band energies (6 atoms, 225 k-points, bands at 8 k-points): 28 s on 16 vCPUs (AMD EPYC).", "r²SCAN single point with band energies, 2 runs (6 atoms, bands at 1 k-point): 7 s (250 k-points) and 8 s (225 k-points) on 4 vCPUs (AMD EPYC).", "r²SCAN single point with band energies (24 atoms, 60 k-points, bands at 37 k-points, cell with vacuum): 65 s on 16 vCPUs (AMD EPYC).", "HSE06 single point (30 atoms, 16 k-points, cell with vacuum): 3.2 min on 16 vCPUs (AMD EPYC).", "HSE06 single point, 2 runs (cell with vacuum): 2.2 min (18 atoms, 18 k-points) and 9.6 min (24 atoms, 21 k-points) on 16 vCPUs (AMD EPYC).", "Together these used 8.5 vCPU-hours.", "These runs were for 3 cuts of its faces together."]}}